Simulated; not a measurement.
{"formula": "PbS", "space_group": "Fm-3m", "property": "refractive index and optical absorption", "method": {"name": "r²SCAN+rVV10 by independent particles, moved to HSE06's gap, without excitons, local fields, phonons or spin–orbit coupling", "program": "dft", "known_error": "In our test on PbTe, whose gap spin–orbit coupling nearly closes, this method falsely made it a solar cell of 28% efficiency."}, "notes": ["If p, d or f levels of Pb form a band edge, spin–orbit coupling mixes them, which can brighten a weak or forbidden transition, though not one that parity forbids.", "The onsets share the error of HSE06's gap. In our tests on 56 compounds of Tl, Pb or Bi, HSE06 without spin–orbit coupling missed the measured gap by 0.5 eV on average, and was usually too wide.", "The remaining notes are on the crystal's structure and ground state.", "The ground state's two gaps alone don't show whether spin–orbit coupling has inverted the bands.", "Without spin–orbit coupling, the gap in r²SCAN+rVV10 of a compound of Pb, Bi or Po can be far wider than the real one, as it is in PbTe and Bi₂Te₃.", "With spin–orbit coupling a gap in r²SCAN+rVV10 is usually too narrow, unless the bands are inverted, so it needn't be nearer the real one than the gap without."], "caution": "Some of these results are doubtful; see the notes after them.", "structure": {"cell": {"a": 5.941}, "sites": [["Pb", "4a", 0, 0, 0], ["S", "4b", 0.5, 0.5, 0.5]], "relaxed_in": "r²SCAN+rVV10", "starting_structure": "a calculated one from the Materials Project"}, "values": {"refractive_index_at_long_wavelengths": 3.71, "electronic_permittivity": 13.7, "refractive_index_at_589_nm": 4.49, "abbe_number": null, "onset_of_direct_absorption_at_1_per_μm_eV": 0.94, "onset_above_band_gap_eV": 0.13, "onset_of_direct_absorption_at_10_per_μm_eV": 1.99, "direct_absorption_at_589_nm_per_μm": 12, "efficiency_of_an_ideal_solar_cell_0.5_μm_thick_by_direct_absorption_percent": 23.3}, "measured": ["The measured electronic permittivity is 17.2 (quoted by Zhang et al., Physical Review B, 2009).", "Measured: electronic permittivity 17.2 (NaCl type, 300 K).", "Measured: electronic permittivity 17.2 (298 K).", "Measured: refractive index 4.1 (rock salt, 300 K).", "Measured: refractive index 3.91 (average index).", "Measured: refractive index 3.88 (at 413.3 nm)."], "ground_state": {"method": "r²SCAN+rVV10", "program": "dft", "energy_above_hull_meV_per_atom": 0, "magnetic_order": "none"}, "notes_on_the_results": {"notes": ["Spin–orbit coupling takes much of HSE06's gap, so this spectrum, which lacks it, may be far from the real one.", "Every transition is moved up by 0.22 eV, which makes the least direct gap 0.80 eV, as in HSE06. That is also its band gap.", "The transition across r²SCAN+rVV10's least direct gap, at L, is weak: its Kane energy 2|p|²/m is 0.91 eV, as a mean over polarisations. The first transition at that point whose mean Kane energy is 1 eV or more lies 1.58 eV higher.", "Up to 8 eV, the mean ε₂, smoothed, has a peak of 32 at 3.6 eV.", "Light of 589 nm lies above the direct gap, so the index there is the real part of a complex one, which we haven't tested and which can change fast with the wavelength. The index rises by 0.3959 from 656 to 486 nm, for an Abbe number of 8.8, which doesn't count, since the crystal absorbs at or near those wavelengths.", "Sunlight (AM1.5G) offers 54.2 mA/cm² above the band gap of 0.80 eV, of which a film 500 nm thick on a mirror, with no reflection at its front, absorbs 48.8. With only the radiative loss of a perfect absorber with that gap, a film's efficiency would be 23.3%.", "Spin–orbit coupling, which is left out, narrows the least direct gap by 0.50 eV, and may move the onsets by as much. A solar cell's efficiency could be far from this one.", "Spin–orbit coupling may invert these bands, which would make this spectrum's edge false.", "The remaining notes are on the crystal's structure and ground state.", "The crystal's relaxation began in space group R3m with 2 atoms in the primitive cell, and ended within 0.03 Å of the higher symmetry of space group Fm-3m."]}, "run_times": {"this_property": ["HSE06 single point with band energies (2 atoms, 7×7×7 k-mesh, bands at 3 k-points): 10 s on 16 vCPUs (AMD EPYC).", "r²SCAN+rVV10 single point with independent-particle optics, 2 runs (2 atoms, 9×9×9 k-mesh): 8 s (1 k-point for the optics, 4 empty bands) and 47 s (11 empty bands) on 4 vCPUs (AMD EPYC).", "Together these used 6.3 vCPU-minutes."]}}